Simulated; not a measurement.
{"formula": "SrSn2Bi", "space_group": "P4/mmm", "property": "Mössbauer parameters", "of": {"nucleus": "119Sn"}, "method": {"name": "r²SCAN+rVV10", "program": "dft", "known_error": "In our tests its isomer shifts missed 27 measured ones by 0.12 mm/s on average, and its splittings were typically a quarter off, and too large for tin(II)."}, "notes": ["The parameters are for atoms at rest. Velocities are for the γ ray of 23.87 keV. The splitting has the sign of eQVzz, for the excited level's tabulated quadrupole moment Q of −132 mb (Stone, IAEA, INDC(NDS)-0833, 2021).", "The isomer shift is against CaSnO₃ or SnO₂, from the density at the nucleus by a straight line that is fitted to the measured shifts of 27 sites. How well it ranks similar crystals hasn't been tested.", "Spin–orbit coupling is left out, which can move the gradients at and beside Sn and Bi. In our tests it moved some heavy elements' by next to nothing, and Bi's in Bi₂Se₃ by over half."], "values": {"sites": {"Sn": {"isomer_shift_mm_per_s": 2.69, "quadrupole_splitting_mm_per_s": -1.12, "Vzz_1e21_V_per_m2": 13.1, "asymmetry": 0.43, "Vzz_axis": "at right angles to c"}}}, "structure": {"cell": {"a": 4.809, "c": 5.078}, "sites": [["Sr", "1a", 0, 0, 0], ["Sn", "2e", 0, 0.5, 0.5], ["Bi", "1c", 0.5, 0.5, 0]], "relaxed_in": "r²SCAN+rVV10", "starting_structure": "a calculated one from the Alexandria database"}, "ground_state": {"method": "r²SCAN+rVV10", "program": "dft", "energy_above_hull_meV_per_atom": 78, "magnetic_order": "none"}, "notes_on_the_results": {"notes": ["By Löwdin's projections, Sn's valence shell holds 1.57 s and 2.42 p electrons, of which the p orbital along the axis of Vzz holds 0.70 electrons, and the two across it 0.86 each on average. These counts move charge from anions to cations, so they compare only between sites with like neighbours, and to about 0.03 electron. In our tests an imbalance of under 0.2 electron followed the gradient poorly. In a few test crystals an s electron was worth about +3.6 mm/s of shift, and a p electron −0.4."]}, "run_times": {"this_property": ["r²SCAN+rVV10 single point with electric field gradients, 2 runs (4 atoms): 9 s (3,168 k-points) and 14 s (8,624 k-points) on 16 vCPUs (AMD EPYC).", "r²SCAN+rVV10 single point (4 atoms, 1,764 k-points): 18 s on 4 vCPUs (AMD EPYC).", "Together these used 7.3 vCPU-minutes."]}}